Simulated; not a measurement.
{"formula": "Ta5GeB2", "space_group": "I4/mcm", "property": "phonon spectrum", "method": {"name": "harmonic phonons by finite displacements in r²SCAN", "program": "The DFT code for the forces and phonopy 4.13 for the interpolation, with our own scripts for the force constants and sums", "known_error": "In our tests on crystals that r²SCAN makes metals without moments, the entropy at 298 K was typically 2% from the measured one and at worst 13% too low (13 crystals), the highest optical frequency at Γ, without any longitudinal shift, typically 4% and at worst 14% (14), and the zone's boundary wasn't tested."}, "notes": ["The force constants are from frozen waves at 4 distinct wavevectors, on a superlattice that is at least 12 Å across.", "The electrons are smeared by 0.15 eV, which weakens any anomaly that comes from the Fermi surface.", "The sums over the modes are given whether or not the crystal survives to each temperature, and leave out anharmonicity, thermal expansion and the electrons' part.", "The k-points can move a metal's low modes far: in our tests a denser mesh raised one by half in one metal, and made a large imaginary one real in another.", "An instability that the Fermi surface causes between the calculated wavevectors could be missed, as could a weak one to a uniform strain.", "The Debye temperature is that of a Debye spectrum with the same mean frequency, and can lie far from the usual one, which rests on the sound waves.", "The dispersion's lines are in the reciprocal axes of the conventional cell, and run from Γ up to the wave that doubles the primitive cell. A point with * is interpolated, which is least sure for the lowest branches, and can make a real mode imaginary.", "Wavevectors q are in the reciprocal axes of the conventional cell.", "The values leave out spin–orbit coupling."], "structure": {"cell": {"a": 6.248, "c": 11.614}, "sites": [["Ta", "4c", 0, 0, 0], ["Ta", "16l", 0.166, 0.666, 0.1373], ["Ge", "4a", 0, 0, 0.25], ["B", "8h", 0.3803, 0.8803, 0]], "relaxed_in": "r²SCAN", "starting_structure": "a calculated one from the Materials Project"}, "values": {"has_imaginary_modes": false, "highest_frequency_cm-1": 595, "optical_frequencies_at_gamma_cm-1": [121, 121, 124, 124, 136, 137, 140, 144, 147, 147, 151, 157, 157, 158, 158, 167, 167, 172, 179, 180, 182, 202, 202, 204, 207, 208, 208, 232, 251, 259, 259, 269, 269, 417, 437, 468, 468, 529, 529, 549, 558, 576, 576, 586, 595], "frequencies_at_zone_boundary_cm-1": {"q = (0, 0, 1)": [87, 87, 103, 103, 118, 121, 121, 130, 136, 137, 137, 141, 153, 154, 155, 155, 159, 159, 160, 167, 169, 170, 170, 175, 191, 203, 205, 205, 216, 216, 232, 259, 263, 263, 266, 266, 425, 438, 472, 472, 534, 534, 541, 552, 576, 576, 584, 595], "q = (1/2, 0, 1/2)": [90, 90, 92, 92, 123, 123, 127, 127, 138, 138, 141, 141, 148, 148, 156, 156, 161, 161, 163, 163, 169, 169, 174, 174, 194, 194, 208, 208, 210, 210, 246, 246, 263, 263, 266, 266, 427, 427, 468, 468, 531, 531, 544, 544, 571, 571, 592, 592], "q = (1/2, 1/2, 0)": [103, 104, 112, 113, 116, 121, 122, 125, 127, 136, 142, 142, 142, 152, 156, 157, 158, 158, 161, 162, 162, 163, 172, 180, 196, 198, 205, 209, 210, 212, 244, 249, 258, 260, 266, 269, 423, 427, 460, 466, 534, 534, 536, 540, 571, 571, 589, 591]}, "dispersion_cm-1": {"(ζ, 0, 0)": {"ζ = 0": [0, 0, 0, 121, 121, 124, 124, 136, 137, 140, 144, 147, 147, 151, 157, 157, 157, 157, 167, 167, 172, 179, 180, 182, 202, 202, 204, 207, 208, 208, 233, 251, 259, 259, 269, 269, 417, 437, 468, 468, 529, 529, 549, 558, 576, 576, 586, 595], "ζ = 1/2*": [79, 87, 99, 102, 118, 126, 128, 132, 133, 134, 138, 139, 149, 152, 153, 156, 159, 160, 160, 167, 169, 170, 174, 174, 194, 199, 204, 208, 208, 212, 245, 247, 263, 264, 265, 266, 426, 428, 467, 468, 530, 532, 544, 545, 571, 571, 591, 592], "ζ = 1": [87, 87, 103, 103, 118, 121, 121, 130, 136, 137, 137, 141, 153, 154, 155, 155, 159, 159, 160, 167, 169, 170, 170, 175, 191, 203, 205, 205, 216, 216, 232, 259, 263, 263, 266, 266, 425, 438, 472, 472, 534, 534, 541, 552, 576, 576, 584, 595]}, "(ζ, ζ, 0)": {"ζ = 0": [0, 0, 0, 121, 121, 124, 124, 136, 137, 140, 144, 147, 147, 151, 157, 157, 157, 157, 167, 167, 172, 179, 180, 182, 202, 202, 204, 207, 208, 208, 233, 251, 259, 259, 269, 269, 417, 437, 468, 468, 529, 529, 549, 558, 576, 576, 586, 595], "ζ = 1/4*": [63, 64, 96, 118, 119, 120, 123, 131, 134, 136, 142, 146, 149, 149, 150, 154, 159, 160, 162, 165, 168, 168, 176, 176, 200, 200, 204, 209, 209, 212, 240, 249, 259, 264, 264, 269, 420, 432, 464, 468, 530, 531, 543, 550, 571, 573, 590, 593], "ζ = 1/2": [103, 104, 112, 113, 116, 121, 122, 125, 127, 136, 142, 142, 142, 152, 156, 157, 158, 158, 161, 162, 162, 163, 172, 180, 196, 198, 205, 209, 210, 212, 244, 249, 258, 260, 266, 269, 423, 427, 460, 466, 534, 534, 536, 540, 571, 571, 589, 591]}, "(0, 0, ζ)": {"ζ = 0": [0, 0, 0, 121, 121, 124, 124, 136, 137, 140, 144, 147, 147, 151, 157, 157, 157, 157, 167, 167, 172, 179, 180, 182, 202, 202, 204, 207, 208, 208, 233, 251, 259, 259, 269, 269, 417, 437, 468, 468, 529, 529, 549, 558, 576, 576, 586, 595], "ζ = 1/2*": [52, 52, 75, 119, 119, 122, 122, 135, 135, 142, 142, 142, 149, 153, 154, 158, 158, 161, 161, 162, 165, 177, 178, 187, 197, 204, 205, 205, 211, 211, 232, 255, 261, 261, 267, 267, 421, 437, 470, 470, 531, 531, 545, 555, 576, 576, 585, 595], "ζ = 1": [87, 87, 103, 103, 118, 121, 121, 130, 136, 137, 137, 141, 153, 154, 155, 155, 159, 159, 160, 167, 169, 170, 170, 175, 191, 203, 205, 205, 216, 216, 232, 259, 263, 263, 266, 266, 425, 438, 472, 472, 534, 534, 541, 552, 576, 576, 584, 595]}}, "density_of_states": {"bin_width_cm-1": 40, "percent_of_modes": [0, 2, 9, 26, 17, 10, 12, 0, 0, 0, 4, 4, 0, 8, 8]}, "mean_frequency_cm-1": 258, "mean_frequency_by_element_cm-1": {"Ta": 161, "Ge": 232, "B": 515}, "debye_temperature_of_the_mean_frequency_K": 495, "widest_gap_cm-1": 148, "branch_groups": [{"branches": 30, "range_cm-1": [0, 216], "kinetic_energy_percent": {"Ta": 95}}, {"branches": 6, "range_cm-1": [232, 269], "kinetic_energy_percent": {"Ge": 77, "Ta": 23}}, {"branches": 2, "range_cm-1": [417, 438], "kinetic_energy_percent": {"B": 96}}, {"branches": 2, "range_cm-1": [460, 472], "kinetic_energy_percent": {"B": 99}}, {"branches": 4, "range_cm-1": [528, 558], "kinetic_energy_percent": {"B": 98}}, {"branches": 2, "range_cm-1": [570, 576], "kinetic_energy_percent": {"B": 98}}, {"branches": 2, "range_cm-1": [584, 595], "kinetic_energy_percent": {"B": 99}}], "zero_point_energy_meV_per_atom": 48.0, "vibrational_free_energy_meV_per_atom": {"50 K": 48, "100 K": 46, "200 K": 32, "298 K": 10, "600 K": -98, "1000 K": -299}, "vibrational_entropy_J_per_K_mol_atoms": {"50 K": 1.6, "100 K": 7.1, "200 K": 17.8, "298 K": 25.8, "600 K": 41.8, "1000 K": 54.2}, "isochoric_heat_capacity_J_per_K_mol_atoms": {"50 K": 4.4, "100 K": 11.9, "200 K": 18.6, "298 K": 21.4, "600 K": 23.9, "1000 K": 24.6}, "isochoric_specific_heat_at_298_K_J_per_g_K": 0.171, "mean_on_site_force_constant_N_per_m": {"Ta": 304, "Ge": 242, "B": 173}, "rms_displacement_along_one_axis_at_298_K_Å": {"Ta": 0.047, "Ge": 0.053, "B": 0.067}, "rms_displacement_along_one_axis_at_0_K_Å": {"Ta": 0.025, "Ge": 0.033, "B": 0.057}, "rms_displacement_by_axis_at_298_K_Å": {"Ta": {"c": 0.047, "perpendicular to c": 0.047}, "Ge": {"c": 0.055, "perpendicular to c": 0.052}, "B": {"c": 0.065, "perpendicular to c": 0.068}}}, "measured": ["Measured: Debye temperature 348 K (calorimetric, low-temperature heat capacity)."], "ground_state": {"method": "r²SCAN", "program": "dft", "energy_above_hull_meV_per_atom": 0, "magnetic_order": "none"}, "notes_on_the_results": {"notes": ["The zone's boundary is listed only where a wave doubles the cell. The softest mode there has 98% of its kinetic energy on Ta, and moves the atoms mostly perpendicular to c. Ta moves furthest."]}, "run_times": {"this_property": ["r²SCAN single point, 36 runs: from 12 s (16 atoms, 8×8×8 k-mesh) to 4.0 min (32 atoms, 256 k-points) on 16 vCPUs (AMD EPYC), summing to 62 min.", "phonopy, phonon spectrum and thermal properties from given force constants (16 atoms): 3 s on 4 vCPUs (AMD EPYC).", "phonopy, phonon density of states from given force constants (16 atoms): 1 s on 4 vCPUs (AMD EPYC).", "phonopy, phonon dispersion from given force constants (16 atoms): 2 s on 4 vCPUs (AMD EPYC).", "Together these used 17 vCPU-hours."]}}